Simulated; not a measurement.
{"formula": "Nb3Ir2Pt", "space_group": "P4/mmm", "property": "optical response and colour of a metal", "method": {"name": "r²SCAN", "program": "dft", "known_error": "In our tests on 21 metals, its reflectance near 633 nm missed the measured one by 4 percentage points in the median, but by 19 to 28 in copper, TiN and AuAl₂, and in an earlier test by 38 in VN."}, "notes": ["The spectrum is that of independent particles, without local fields or spin–orbit coupling. The free electrons' damping isn't calculated, but taken as 0.1 eV. The transitions between bands are smeared by 0.1 eV, and their lifetimes, which would smooth peaks and dips, are left out.", "A reflectance is a flat surface's at normal incidence, and the colour is that of its mirror reflection in daylight. They and ε are means over polarisations. The film is free-standing and has that mean ε, and the sunlight is AM1.5G. The sphere is far smaller than the wavelength, and a value for a range is a mean over photon energy.", "The lowest plasmon is taken as the first energy at which ε₁ rises through zero with an ε₂ under 2, or under 5 if that zero is sharp. The strongest peak of energy loss can lie far higher. Over 8 eV ε₁ often grazes zero, so the plasmon can be many eV wide, and another zero could have counted. Its energy hasn't been tested against measurement."], "values": {"unscreened_plasma_energy_of_free_electrons_eV": 6.78, "least_unscreened_plasma_energy_over_polarisations_eV": 6.02, "polarisation_of_plasmon_and_onset": "across c", "lowest_plasmon_eV": 13.41, "interband_onset_eV": null, "reflectance_percent": {"450 nm": 58, "550 nm": 58, "633 nm": 57, "650 nm": 57}, "permittivity_at_633_nm": {"ε1": 3.3, "ε2": 30}, "interband_ε2": {"0.5 eV": 40, "0.75 eV": 23, "1 eV": 22, "1.25 eV": 25, "1.5 eV": 24, "2 eV": 29, "3 eV": 22, "5 eV": 15}, "colour_CIELAB": {"L*": 81, "a*": -1, "b*": 0, "C*": 1}, "sunlight_absorbed_by_an_opaque_piece_percent": 37, "daylight_through_a_10_nm_film_percent": 14, "width_of_hyperbolic_range_eV": 0.0, "absorption_of_a_small_sphere_in_water_um2_per_um3": {"400 to 700 nm": 9.7, "700 to 1350 nm": 5.1}, "mean_interband_ε2_from_800_to_2500_nm": 25}, "structure": {"cell": {"a": 2.841, "c": 11.862}, "sites": [["Nb", "1a", 0, 0, 0], ["Nb", "2g", 0, 0, 0.3268], ["Ir", "2h", 0.5, 0.5, 0.1659], ["Pt", "1d", 0.5, 0.5, 0.5]], "relaxed_in": "r²SCAN", "starting_structure": "a calculated one from the Alexandria database"}, "ground_state": {"method": "r²SCAN", "program": "dft", "energy_above_hull_meV_per_atom": 0, "magnetic_order": "none"}, "notes_on_the_results": {"notes": ["The free electrons' plasma energy is 6.78 eV (7.1 across c and 6.0 along c). The plasmon is given for light polarised across c, where the crystal conducts best. That polarisation's ε₁ first rises through zero at 1.43 eV, but with an ε₂ of 29 that is too damped to count as a plasmon. The lowest zero that is sharp, or has little loss, is the plasmon at 13.41 eV.", "Up to 8 eV, the mean ε₂ of the transitions between bands has a local peak of 29 at 1.9 eV. For light polarised across c, the ε₂ of the transitions between bands is already over 1 at 0.3 eV, the lowest energy that is looked at, so no onset is given. A clear window, in which it stays under 1 just above the plasmon, is looked for only where the plasmon lies under 5 eV.", "At 633 nm, by axis, ε is 1.8 + 34i across c and 6.3 + 20i along c. Depending on the polarisation, it reflects 61% across c and 49% along c, a contrast of 12 points.", "The absorption of a small sphere of it in water has no strong, clear peak between 0.5 and 5 eV, but rises to 37 μm² per μm³ by 5 eV. The sphere's plasmon needs ε₁ near −3.5 and a small ε₂.", "From 2.27 eV to 4.81 eV, ε₁ is negative for one polarisation and positive for another, and that is the widest of several such stretches. But to count as hyperbolic it has to be larger in size than ε₂ in both, and no such range is 0.05 eV wide. Within that stretch it comes nearest at 3.28 eV, where ε is −6.5 + 23i across c and 3.9 + 17i along c."]}, "run_times": {"this_property": ["r²SCAN single point with independent-particle optics (6 atoms, 676 k-points, 338-point k-mesh for the optics, 108 bands, k·p interpolation between the k-points): 68 s on 4 vCPUs (AMD EPYC)."]}}